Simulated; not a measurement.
{"formula": "V6Ge5", "space_group": "Ibam", "property": "electric field gradients and quadrupole couplings", "method": {"name": "r²SCAN", "program": "dft", "known_error": "In our tests on 74 crystals, none a known magnet or with a U, 83 quadrupole couplings lay typically 10% from the measured ones, but small ones can be far off, and in four salts with nearly degenerate d orbitals Fe's Mössbauer splittings were mostly 1.6 to 3 times too large."}, "notes": ["The gradients are for atoms at rest. Vzz is the tensor's principal value of largest size. A coupling is the size of eQVzz/h, for the isotope's tabulated quadrupole moment Q (Stone, IAEA, INDC(NDS)-0833, 2021). A site's number counts its element's sites in the structure's order.", "The remaining notes are on the crystal's structure and ground state.", "r²SCAN can give a metal moments that are too large, or that the real one lacks, and can choose the wrong order.", "r²SCAN's large moments on V made several metals' volumes over 5% too large in our tests."], "caution": "Some of these results are doubtful; see the notes after them.", "structure": {"cell": {"a": 7.636, "b": 16.494, "c": 5}, "sites": [["V", "8g", 0, 0.3091, 0.25], ["V", "8j", 0.115, 0.1475, 0], ["V", "8j", 0.2461, 0.4346, 0], ["Ge", "4a", 0, 0, 0.25], ["Ge", "8j", 0.0981, 0.5665, 0], ["Ge", "8j", 0.1993, 0.7885, 0]], "relaxed_in": "r²SCAN", "starting_structure": "a guess, made by putting other elements into another crystal's structure, and relaxing or resizing it with learned potentials"}, "values": {"sites": {"V1": {"Vzz_1e21_V_per_m2": -4.17, "asymmetry": 0.8, "Vzz_axis": "towards a neighbouring V", "isotope": "51V", "quadrupole_coupling_size_MHz": 5.25, "highest_NQR_line_MHz": 1.05}, "V2": {"Vzz_1e21_V_per_m2": 2.16, "asymmetry": 0.48, "Vzz_axis": "towards a neighbouring Ge", "isotope": "51V", "quadrupole_coupling_size_MHz": 2.72, "highest_NQR_line_MHz": 0.569}, "V3": {"Vzz_1e21_V_per_m2": 2.91, "asymmetry": 0.81, "Vzz_axis": "along c", "isotope": "51V", "quadrupole_coupling_size_MHz": 3.65, "highest_NQR_line_MHz": 0.728}, "Ge1": {"Vzz_1e21_V_per_m2": -11.7, "asymmetry": 0.48, "isotope": "73Ge", "quadrupole_coupling_size_MHz": 55.7, "highest_NQR_line_MHz": 9.1}, "Ge2": {"Vzz_1e21_V_per_m2": -11.5, "asymmetry": 0.17, "isotope": "73Ge", "quadrupole_coupling_size_MHz": 54.3, "highest_NQR_line_MHz": 9.03}, "Ge3": {"Vzz_1e21_V_per_m2": -10.3, "asymmetry": 0.8, "isotope": "73Ge", "quadrupole_coupling_size_MHz": 48.9, "highest_NQR_line_MHz": 7.71}}}, "ground_state": {"method": "r²SCAN", "program": "dft", "energy_above_hull_meV_per_atom": 19, "magnetic_order": "ferrimagnetic", "kind_of_order_is_decided_in_this_method": false}, "notes_on_the_results": {"notes": ["By Löwdin's projections, V1's d orbitals hold 4.07 electrons, and dxy + dx²−y² − (dxz + dyz)/2 − dz² is −0.12, with z along the axis of Vzz; V2's d orbitals hold 3.94 electrons, and dxy + dx²−y² − (dxz + dyz)/2 − dz² is +0.07, with z along the axis of Vzz; V3's d orbitals hold 4.07 electrons, and dxy + dx²−y² − (dxz + dyz)/2 − dz² is +0.13, with z along the axis of Vzz. These counts move charge from anions to cations, so they compare only between sites with like neighbours, and to about 0.03 electron. A positive imbalance makes Vzz more positive, but uneven p orbitals, which aren't counted, often outweigh it.", "At Ge1, Ge2 and Ge3, a coarser mesh of k-points may change the gradient by up to a quarter, or by 0.04 × 10²¹ V/m² where it is small.", "The gradients are those of the magnetic state, whose order, uneven filling of the orbitals or slight distortion can give a site a gradient or an asymmetry that the structure's symmetry forbids. Where it makes a site's atoms differ, the largest is given. Vzz runs from −4.17 to −3.56 at V1. An NQR line leaves out the hyperfine field of that order, which would split it.", "Where the asymmetry is near 1, Vzz's sign and axis say little.", "The remaining notes are on the crystal's structure and ground state.", "The magnetic order is undecided, since the lowest states are too close to rank with confidence.", "In its magnetic order, a distortion shifts atoms by up to 0.02 Å, which is averaged out in the structure that is given."]}, "run_times": {"this_property": ["r²SCAN single point with electric field gradients, 2 runs (22 atoms, spin-polarised): 3.0 min (320 k-points) and 5.1 min (648 k-points) on 16 vCPUs (AMD EPYC).", "r²SCAN single point (22 atoms, 320 k-points, spin-polarised): 3.7 min on 16 vCPUs (AMD EPYC).", "Together these used 3.2 vCPU-hours."]}}